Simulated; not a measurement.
{"formula": "Li2Mn(CO3)(SO4)", "space_group": "P2_1/m", "property": "relaxed structure and formation energy", "method": {"name": "r²SCAN+U (U = 1.7 eV on Mn)", "program": "dft", "known_error": "On oxides and halides with a U in our tests, it missed measured formation enthalpies by 0.03 eV per atom and volumes by 1% on average. Its competing phases and elements may have used any of our builds. Put on one zero, their energies agreed within 0.13 meV per atom in nine of ten, but about one magnetic run in fifty ended in another state."}, "notes": ["A learned potential took the relaxation's first steps, and DFT finished it. No distortion of lower symmetry was looked for, except any that an order of spins or orbitals brings, so the crystal may be unstable against one.", "The hull is built from a list of measured and predicted phases of these elements, in the same method. Most of those were relaxed by a learned potential and then loosely by DFT, which in a few left the potential's cell as it was.", "The energies of the metals with a U, and of O₂, F₂ and Cl₂, each have a shift that is fitted to measured formation enthalpies.", "A label such as O1 counts that element's sites, in the structure's order.", "Its gap is called direct or indirect in the zone of the magnetic cell, which is twice as large as the crystal's primitive cell and folds its bands.", "In our tests on oxides of divalent Mn or Ni, the gap in r²SCAN with a U was mostly too narrow, by up to 1.8 eV.", "r²SCAN+U can choose the wrong magnetic order, or give one to a crystal that really has none."], "structure": {"cell": {"a": 4.83, "b": 6.406, "c": 9.199, "beta": 97.63}, "sites": [["Li", "4f", 0.2135, 0.0158, 0.3351], ["Mn", "2e", 0.7465, 0.25, 0.1355], ["C", "2e", 0.7258, 0.25, 0.4256], ["S", "2e", 0.2317, 0.25, 0.8977], ["O", "2e", 0.1462, 0.25, 0.0454], ["O", "2e", 0.5146, 0.25, 0.3203], ["O", "2e", 0.5423, 0.25, 0.9159], ["O", "2e", 0.6851, 0.25, 0.5592], ["O", "2e", 0.9724, 0.25, 0.3868], ["O", "4f", 0.1247, 0.0643, 0.813]], "relaxed_in": "r²SCAN+U (U = 1.7 eV on Mn)", "before_relaxation": {"source": "a calculated one from the Materials Project", "space_group": "P2_1/m", "cell": {"a": 4.953, "b": 6.505, "c": 9.387, "beta": 98.06}, "sites": [["Li", "4f", 0.2087, 0.0148, 0.3355], ["Mn", "2e", 0.7489, 0.25, 0.1377], ["C", "2e", 0.7244, 0.25, 0.4232], ["S", "2e", 0.2265, 0.25, 0.9009], ["O", "2e", 0.1347, 0.25, 0.0442], ["O", "2e", 0.5117, 0.25, 0.3209], ["O", "2e", 0.5317, 0.25, 0.9235], ["O", "2e", 0.6928, 0.25, 0.5565], ["O", "2e", 0.9649, 0.25, 0.3815], ["O", "4f", 0.1254, 0.0658, 0.815]]}}, "values": {"formation_energy_eV_per_atom": -1.935, "energy_above_hull_meV_per_atom": 79, "band_gap_eV": 4.64, "gap_is_direct": false, "least_direct_gap_eV": 4.68, "density_g_per_cm3": 2.65, "volume_Å3_per_atom": 11.75, "magnetic_order": "antiferromagnetic", "kind_of_order_is_decided_in_this_method": true, "net_moment_μB_per_formula_unit": 0.0, "dimensions_of_bonding": 3, "is_polar": false, "nearest_neighbours_Å": {"C–O": 1.27, "S–O": 1.47, "Li–O": 1.99, "Mn–O": 2.13}, "neighbours": {"Li": "4 O at 1.99 to 2.11 Å [LiO₄, with angles of 85 to 130°]", "Mn": "7 O (6 at 2.13 to 2.42 and 1 at 2.91 Å)", "C": "3 O (1 at 1.27, 1 at 1.29 and 1 at 1.31 Å)", "S": "4 O (1 at 1.47, 2 at 1.48 and 1 at 1.49 Å)", "O1": "1 S at 1.47 Å and 2 Mn at 2.20 and 2.91 Å", "O2": "1 C at 1.31 Å, 2 Li at 2.11 Å and 1 Mn at 2.16 Å", "O3": "1 S at 1.49 Å and 1 Mn at 2.13 Å (S–O–Mn 116°)", "O4": "1 C at 1.27 Å and 2 Li at 1.99 Å", "O5": "1 C at 1.29 Å, 2 Li at 2.00 Å and 1 Mn at 2.42 Å", "O6": "1 S at 1.48 Å, 1 Li at 2.05 Å and 1 Mn at 2.14 Å"}, "shortest_distances_of_other_pairs_Å": {"Mn–C": 2.68, "Li–Li": 3.0, "Mn–S": 3.09, "Li–Mn": 3.1}, "lowest_mixture_of_other_formulas": [{"formula": "Li2SO4", "space_group": "P2_1/c", "share_of_atoms": 0.583, "formation_energy_eV_per_atom": -2.128, "structure_is_from": "the Materials Project"}, {"formula": "MnCO3", "space_group": "R-3c", "share_of_atoms": 0.417, "formation_energy_eV_per_atom": -1.855, "structure_is_from": "the Materials Project"}], "energy_above_that_mixture_meV_per_atom": 79}, "notes_on_the_results": {"notes": ["Through its 4 O, Li shares edges with 1 Li and 1 Mn, and corners with 1 Li (Li–O–Li 118°), 1 Mn, 3 C and 1 S. Through its 7 O, Mn shares edges with 2 Li, 1 C and 1 S, and corners with 2 Li, 2 Mn and 3 S. Through its 3 O, C shares an edge with 1 Mn, and corners with 6 Li. Through its 4 O, S shares an edge with 1 Mn, and corners with 2 Li and 3 Mn.", "The formation energy is relative to bcc Li, Mn's fitted energy, graphite, orthorhombic S₈ and O₂'s fitted energy.", "No other structure of this formula was found to lie lower.", "Occupations of the d shells' natural orbitals, out of 1 for each spin, with U = 1.7 eV on Mn: Mn, majority 1.00 × 2, 0.99 × 3 and minority 0.08, 0.07, 0.03, 0.02 × 2."]}, "run_times": {"relaxation_and_ground_state": ["The learned potential PET-OMat, first guess at the structure, which DFT may not use (24 atoms): 9 s on 4 vCPUs (Intel Xeon).", "r²SCAN+U single point, 4 runs (24 atoms, spin-polarised): from 8 s to 13 s (both of those: 36 k-points, light settings) on 4 vCPUs (AMD EPYC), summing to 42 s.", "r²SCAN+U single point, 11 runs (spin-polarised): from 10 s (48 atoms, 18 k-points, light settings) to 39 s (48 atoms, 72 k-points) on 16 vCPUs (Intel Xeon), summing to 2.6 min.", "r²SCAN+U relaxation (24 atoms, 36 k-points, spin-polarised, 9 steps): 21 s on 16 vCPUs (Intel Xeon).", "r²SCAN+U single point with band energies, 2 runs (48 atoms, 72 k-points, spin-polarised): 1.9 min (bands at 127 k-points) and 2.9 min (bands at 33 k-points) on 16 vCPUs (Intel Xeon).", "Together these used 2.1 vCPU-hours."]}}